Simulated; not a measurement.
{"formula": "BaSr3Si2", "space_group": "Pmc2_1", "property": "orbital make-up of the electronic states", "method": {"name": "r²SCAN, with Löwdin's projections of the states", "program": "our DFT code", "known_error": "In our tests on 61 crystals, our DFT code and VASP agreed within 0.05 eV on a centre and 1 point on a share nine times in ten, but another choice of orbitals often changes a share by 10 to 60% of itself, and typically moves a centre by 0.1 eV, or by 0.3 for an early metal's d and 0.7 for a metal's p."}, "notes": ["Our DFT code projects the states on free atoms' orbitals, made orthogonal by Löwdin's method, and our own script averages over energy, so counts and shares are approximate.", "A shell's centre is the mean energy of the middle 80% of its filled states, over all its element's atoms, and its marks are the means around their 10% and 90% points. Its count includes its share of the bonds, so a formally empty shell has one too.", "Energies are from the valence-band top, and states are counted down to −17 eV. A shell may have gaps between its marks, so its centre is a mean and needn't be a level. Weight in a distant band can pull a mark far out, and the centre too.", "The shares of the highest filled and the lowest empty state are means over any states that are degenerate with them. Those within 0.3 eV can differ, since a flatter band nearby can outweigh that state.", "The rest of the states lies in shells that aren't named, such as most elements' outer s, or in no orbital, as between the atoms. Most metals' empty p shells aren't projected on, so their neighbours' counts and shares take in part of that weight.", "The empty d shells of Ba and Sr are projected on for the shares, and not for the counts.", "The d shells of Ba and Sr are wide enough to take in part of the neighbours' states, so their weight in the filled states can be too high.", "These states are calculated without spin–orbit coupling, which would split Ba 5p."], "caution": "The crystal's structure or ground state is in some doubt; see the notes after the results.", "values": {"filled_shells": {"Ba 5p": {"electrons_per_atom": 6.0, "centre_eV": -13.91, "lower_mark_eV": -14.0, "upper_mark_eV": -13.8}, "Si 3p": {"electrons_per_atom": 4.4, "centre_eV": -0.9, "lower_mark_eV": -1.9, "upper_mark_eV": -0.4}}, "shares_within_0.3_eV_of_the_valence_band_top_percent": {"Si 3p": 70, "Sr 4d": 17, "Ba 5d": 6, "the rest": 6}, "shares_within_0.3_eV_of_the_conduction_band_bottom_percent": {"Sr 4d": 47, "Ba 5d": 33, "Si 3p": 8, "the rest": 11}, "shares_of_the_highest_filled_state_percent": {"Si 3p": 87, "Sr 4d": 6, "Ba 5d": 1, "the rest": 6}, "shares_of_the_lowest_empty_state_percent": {"Sr 4d": 49, "Ba 5d": 35, "Si 3p": 1, "the rest": 15}}, "structure": {"cell": {"a": 5.198, "b": 9.618, "c": 8.353}, "sites": [["Ba", "2a", 0, 0.0756, 0], ["Sr", "2a", 0, 0.3314, 0.3726], ["Sr", "2b", 0.5, 0.174, 0.6678], ["Sr", "2b", 0.5, 0.4254, 0.0439], ["Si", "2a", 0, 0.3547, 0.7589], ["Si", "2b", 0.5, 0.1516, 0.2786]], "relaxed_in": "r²SCAN", "starting_structure": "a calculated one from the Alexandria database"}, "ground_state": {"method": "r²SCAN", "program": "our DFT code", "energy_above_hull_meV_per_atom": 4, "magnetic_order": "none"}, "notes_on_the_results": {"notes": ["The highest energy at which Ba 5p holds most of the states is −13.75 eV, and the next band begins 6.80 eV above that.", "The remaining notes are on the crystal's structure and ground state.", "In r²SCAN, a gap as narrow as this crystal's is often half the real one, or less."]}, "run_times": {"this_property": ["Our DFT code, r²SCAN single point with density of states, 2 runs (12 atoms, 72 k-points, 462-point k-mesh for the density of states): 51 to 67 s each on 16 vCPUs (AMD EPYC).", "Of these, the runs added for the analysis of the shells (methods run: r²SCAN) used 14 vCPU-minutes.", "Of these, the runs added for the analysis of the band edges (methods run: r²SCAN) used 18 vCPU-minutes.", "A calculation may also rest on runs that weren't added for it."]}}